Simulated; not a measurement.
{"formula": "Sr2IrZn3Ge4", "space_group": "P-4m2", "property": "plasma frequency and Fermi velocity", "method": {"name": "r²SCAN", "program": "The DFT code and BoltzTraP2 26.3.1", "known_error": "In our tests on 28 metals, its plasma frequencies missed the measured ones by 13% in the median and were mostly too high, most of all in the magnets Fe and FeSn, at 1.7 and 2.6 times the measured."}, "notes": ["BoltzTraP2 interpolated the bands from 4464 irreducible k-points. The sums over the Fermi surface are at 300 K, without spin–orbit coupling. The plasma frequency is Drude's, unscreened. All electrons are taken to have one mean free path λ, which isn't calculated. Correlations that make electrons heavier are left out."], "structure": {"cell": {"a": 4.352, "c": 10.449}, "sites": [["Sr", "2g", 0, 0.5, 0.2485], ["Ir", "1a", 0, 0, 0], ["Zn", "1b", 0.5, 0.5, 0], ["Zn", "2g", 0, 0.5, 0.633], ["Ge", "1c", 0.5, 0.5, 0.5], ["Ge", "1d", 0, 0, 0.5], ["Ge", "2g", 0, 0.5, 0.876]], "relaxed_in": "r²SCAN", "starting_structure": "a calculated one from the Alexandria database"}, "values": {"plasma_frequency_eV": 5.16, "rms_fermi_velocity_1e5_m_per_s": 7.03, "resistivity_times_mean_free_path_1e-16_ohm_m2": 14.2, "lowest_plasma_frequency_eV": 3.34, "highest_plasma_frequency_eV": 5.86, "resistivity_times_mean_free_path_along_best_axis_1e-16_ohm_m2": 11.4, "resistivity_times_mean_free_path_along_worst_axis_1e-16_ohm_m2": 28.4}, "ground_state": {"method": "r²SCAN", "program": "dft", "energy_above_hull_meV_per_atom": 94, "magnetic_order": "none"}, "notes_on_the_results": {"notes": ["The plasma frequency is 5.86 eV in the ab plane and 3.34 along c, with a root mean square of 5.16. On their own k-mesh, these sums have 0.41 states per eV and atom at the Fermi level.", "The resistivity times λ is 11.4 × 10⁻¹⁶ Ω m² in the ab plane and 28.4 along c, with a harmonic mean of 14.2."]}, "run_times": {"this_property": ["r²SCAN single point with band energies (10 atoms, 256 k-points, bands at 50 k-points): 27 s on 4 vCPUs (AMD EPYC).", "r²SCAN single point with band energies, 11 runs (10 atoms, 256 k-points): from 11 s (bands at 115 k-points) to 77 s (bands at 2,232 k-points) on 16 vCPUs (AMD EPYC), summing to 7.1 min.", "BoltzTraP2, band interpolation and Boltzmann transport, 5 runs (10 atoms, 4 bands): from 4 s (50 irreducible k-points) to 21 s (1,650 irreducible k-points) on 4 vCPUs (AMD EPYC), summing to 46 s.", "BoltzTraP2, band interpolation and Boltzmann transport (10 atoms, 4 bands, 4,464 irreducible k-points): 1.7 min on 32 vCPUs (Intel Xeon).", "Together these used 2.9 vCPU-hours."]}}